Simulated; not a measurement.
{"material": "amorphous SiO₂/largely crystalline HfO₂ with an oxide layer of 75% P and 25% Li", "family": "dipole layers between amorphous silica and largely crystalline hafnia", "design": {"dopant": "Li", "codopant": "P", "share": 75}, "added_cations_1e14_per_cm2": {"Li": 1.81, "P": 5.44}, "method": "Learned potentials made this structure. NEP89 quenched the two films, and PET-MAD relaxed them, and then, with every mass set to 25 u, melted the middle of the stack at 5000 K, held it at 3200 K for 4.5 ps, cooled it to 1400 K in 9 ps and then to 100 K, and relaxed it. r²SCAN at 500 eV (PAW, Γ point, dipole correction) then relaxed it for up to 12 steps, towards 0.12 eV/Å. Atoms tagged 0 stayed where the potentials put them, and those tagged 2 moved as one body. The undoped stacks' and crystalline oxides' values were calculated beforehand in the DFT code, with the same PAW files. A threshold shift is the vacuum step of a blank, which is the same stack with a layer of HfO₂, less this stack's. In trials with P alone, no chain of bonds joined the silica to the hafnia in 3 of 16 cells. The shift of such a cell is that of two separate faces with the oxide between them, and not of a bonded gate stack.", "check_against_measurements": "This method missed its check: for six elements, differences between mean shifts were 0.32 V off, where 0.25 was allowed and predicting no change gives 0.44. That supports a large change's direction, and not its size. The other quantities are unchecked. No measured shift was compared for Li. No measured shift was compared for P.", "limits": "There is no silicon channel, gate metal or fixed charge, and the layer was put at the interface by hand. The potentials have no explicit long-range electrostatics. PET-MAD's energies favour large dipoles more than r²SCAN's do, so it probably exaggerates differences between layers. The slab's free faces can set its gap. The melt's height is fixed by an assumed volume for each oxide, which the added thickness mostly repeats.", "note": "This is one small glass. Its step scatters from glass to glass by 0.6 to 1.2 V, depending on the layer, so only the mean of many is a prediction. A state's shares are as the DFT code divides it among the atoms, and another division would give other shares.", "zero_of_the_shifts": "The blank only adds HfO₂ to HfO₂, which should shift nothing, yet its vacuum step lies 0.26 ± 0.05 V from that of the stack with no layer, for an unknown cause. So the zero of these shifts is unsure by about that much, and those from the blank were mostly more negative than the measured ones.", "threshold_shift_of_all_cells_V": {"mean": -0.681, "standard_error": 0.123, "cells": 127, "mean_from_the_stack_with_no_layer": -0.417}, "r2SCAN": {"vacuum_step_hafnia_less_silica_eV": -1.535, "slab_gap_eV": 3.105, "highest_filled_state_shares": {"O": 0.94, "Si": 0.06, "Hf": 0.0, "Li": 0.0, "P": 0.0}, "lowest_empty_state_shares": {"O": 0.37, "Si": 0.0, "Hf": 0.63, "Li": 0.0, "P": 0.0}, "threshold_shift_V": -0.242, "largest_force_left_eV_per_angstrom": 0.094, "dopants": {"Li": {"effective_coordination_number": 2.82, "oxygen_bond_angstrom": 1.93, "share_of_its_oxygens_on_Si": 0.0, "share_of_its_oxygens_on_Hf": 0.83}, "P": {"effective_coordination_number": 3.92, "oxygen_bond_angstrom": 1.534, "share_of_its_oxygens_on_Si": 0.39, "share_of_its_oxygens_on_Hf": 0.48}}, "Si_O_Si_bridges": 41, "oxygens_on_one_Si": 14, "O_O_bonds": 0}, "structure_from_the_learned_potentials": {"cell_angstrom": [10.5, 10.5, 30.0], "elements": "O O Si O Si Si Si O O O O Si O O O O O O O Si O Si O Si O Si Si O O Si O Si O O O O O Si O O Si O Si Si O O Si O O O O Si Si O O O Si O Si O O O O O O O O Si O Si Si O O O O O Hf O O Hf Hf Hf O O Hf O O O O O Hf O O Hf Hf Hf Hf O O O O O Hf O Hf O O O Hf O O O O O O O Hf Hf Hf Hf Hf O Hf Hf O O O O O O Hf O O Hf O O O Hf O O Hf O O O Li O P P O O Li O O P O O P O O O O O P O O P O O", "tags": "101011100100100101101010100100100100001110111010000001001110011101100010112121111111211222211212121111211221211222221111112121111111211112211111111111111111111111111111", "positions_angstrom": [[3.245, 1.417, 10.069], [4.858, 1.587, 7.634], [4.848, 6.693, 9.504], [4.294, 5.002, 6.713], [3.556, 4.727, 11.538], [2.338, 2.008, 11.296], [2.837, 0.746, 14.187], [9.667, 4.363, 6.117], [8.791, 8.791, 8.26], [3.978, 5.54, 10.239], [9.619, 6.216, 7.78], [8.195, 3.984, 6.738], [6.172, 5.688, 13.83], [8.882, 0.385, 5.166], [7.023, 5.058, 6.382], [2.908, 5.873, 12.557], [2.601, 3.229, 5.901], [7.028, 9.91, 10.096], [7.183, 3.014, 10.583], [2.325, 1.642, 6.002], [0.866, 8.833, 16.452], [7.65, 1.052, 6.012], [2.664, 1.535, 12.78], [9.894, 7.629, 8.517], [5.933, 9.137, 12.482], [5.708, 5.776, 6.97], [1.197, 8.036, 6.241], [9.722, 6.518, 12.702], [0.794, 8.129, 7.838], [0.125, 5.529, 6.687], [5.486, 7.656, 10.56], [8.999, 10.402, 8.266], [2.305, 1.253, 7.605], [4.189, 10.437, 13.907], [0.942, 1.291, 5.259], [7.701, 0.554, 7.564], [5.988, 5.991, 8.557], [3.509, 1.893, 8.512], [8.793, 1.515, 11.953], [7.852, 7.767, 11.504], [5.804, 4.16, 13.572], [0.524, 9.231, 5.388], [6.612, 8.746, 11.041], [5.688, 10.49, 13.262], [1.256, 6.53, 14.246], [8.339, 3.732, 8.335], [10.224, 7.061, 14.129], [3.242, 3.494, 8.521], [4.696, 9.592, 7.078], [5.389, 7.23, 6.308], [7.774, 2.646, 5.959], [4.857, 0.524, 6.377], [4.173, 8.086, 6.986], [8.502, 5.328, 10.622], [3.883, 7.493, 8.479], [3.593, 0.827, 5.393], [8.36, 3.907, 9.917], [10.203, 8.694, 14.198], [9.02, 6.757, 11.238], [1.544, 5.079, 7.347], [6.196, 0.616, 5.478], [7.148, 3.296, 13.207], [2.412, 3.619, 11.211], [10.053, 7.345, 10.114], [0.556, 6.672, 5.62], [9.768, 3.071, 10.274], [4.781, 4.002, 12.296], [10.387, 0.167, 5.746], [2.803, 8.039, 6.125], [2.924, 4.26, 7.116], [7.228, 2.217, 12.004], [10.269, 0.291, 7.356], [5.087, 2.747, 21.531], [8.537, 1.002, 22.051], [6.173, 4.477, 23.01], [6.449, 7.904, 18.972], [1.898, 6.223, 23.987], [5.28, 6.238, 21.45], [7.948, 8.256, 15.97], [1.98, 6.122, 20.184], [5.217, 6.338, 19.188], [3.273, 3.596, 15.952], [9.734, 2.79, 20.204], [8.514, 8.078, 21.973], [9.583, 0.974, 23.765], [3.016, 1.433, 20.22], [1.018, 4.613, 20.966], [6.171, 0.976, 23.018], [8.369, 2.724, 24.112], [3.227, 7.975, 23.949], [7.061, 6.229, 22.392], [0.445, 0.772, 20.842], [4.587, 5.779, 17.435], [1.898, 9.72, 23.991], [4.174, 7.98, 22.084], [7.061, 2.726, 22.393], [1.251, 2.667, 20.629], [8.367, 6.219, 24.108], [9.719, 4.344, 18.042], [6.485, 4.58, 19.041], [2.926, 1.677, 15.514], [0.835, 7.628, 20.542], [9.585, 4.475, 23.752], [9.872, 0.262, 15.62], [5.208, 3.045, 19.439], [3.223, 0.972, 23.938], [0.146, 2.717, 23.049], [1.516, 10.295, 14.417], [7.061, 9.726, 22.396], [8.49, 4.351, 21.991], [2.843, 6.227, 22.178], [8.366, 9.72, 24.118], [0.145, 6.222, 23.052], [0.145, 9.72, 23.06], [6.17, 7.976, 23.019], [0.858, 4.47, 24.825], [4.197, 4.52, 22.187], [4.054, 0.947, 21.994], [6.349, 9.623, 16.124], [8.445, 4.271, 19.833], [3.572, 0.824, 18.128], [9.533, 6.426, 15.483], [9.583, 7.975, 23.761], [8.367, 8.071, 19.745], [3.225, 4.476, 23.937], [3.656, 7.482, 20.026], [2.284, 9.918, 18.631], [2.617, 9.656, 22.014], [9.798, 1.239, 18.032], [7.503, 9.892, 20.368], [5.44, 6.203, 15.639], [5.08, 9.722, 21.486], [0.858, 0.975, 24.834], [9.059, 0.847, 19.996], [1.254, 4.05, 16.448], [7.936, 6.184, 20.471], [3.874, 4.606, 20.084], [1.897, 2.722, 23.985], [0.857, 7.969, 24.832], [9.829, 9.472, 19.515], [1.281, 9.532, 20.218], [5.266, 1.074, 19.216], [4.77, 10.25, 17.074], [2.69, 2.81, 22.189], [8.587, 4.069, 16.355], [5.998, 1.224, 12.226], [0.773, 4.266, 17.878], [2.388, 5.529, 13.983], [8.522, 2.282, 16.108], [5.312, 8.055, 15.518], [5.819, 9.781, 19.498], [2.116, 4.053, 14.076], [1.398, 3.091, 18.663], [8.453, 6.961, 16.536], [9.453, 0.591, 9.716], [0.764, 1.404, 11.181], [0.412, 9.609, 15.308], [7.381, 5.844, 16.491], [3.413, 5.789, 15.096], [5.054, 3.702, 14.964], [6.664, 0.172, 14.525], [7.832, 0.097, 17.219], [9.806, 1.617, 10.778], [7.278, 2.583, 20.272], [9.006, 7.119, 17.942], [8.975, 1.03, 16.769], [1.365, 5.605, 18.34], [4.008, 2.872, 17.705]]}, "structure_after_r2SCAN": {"cell_angstrom": [10.5, 10.5, 30.0], "elements": "O O Si O Si Si Si O O O O Si O O O O O O O Si O Si O Si O Si Si O O Si O Si O O O O O Si O O Si O Si Si O O Si O O O O Si Si O O O Si O Si O O O O O O O O Si O Si Si O O O O O Hf O O Hf Hf Hf O O Hf O O O O O Hf O O Hf Hf Hf Hf O O O O O Hf O Hf O O O Hf O O O O O O O Hf Hf Hf Hf Hf O Hf Hf O O O O O O Hf O O Hf O O O Hf O O Hf O O O Li O P P O O Li O O P O O P O O O O O P O O P O O", "tags": "101011100100100101101010100100100100001110111010000001001110011101100010112121111111211222211212121111211221211222221111112121111111211112211111111111111111111111111111", "positions_angstrom": [[3.329, 1.429, 10.068], [4.858, 1.587, 7.634], [4.934, 6.798, 9.494], [4.294, 5.002, 6.713], [3.799, 4.77, 11.585], [2.497, 2.073, 11.315], [3.088, 0.749, 14.129], [9.667, 4.363, 6.117], [8.791, 8.791, 8.26], [4.155, 5.653, 10.318], [9.619, 6.216, 7.78], [8.195, 3.984, 6.738], [6.547, 5.644, 13.828], [8.882, 0.385, 5.166], [7.023, 5.058, 6.382], [3.236, 5.929, 12.631], [2.601, 3.229, 5.901], [7.44, 9.982, 10.151], [7.319, 2.98, 10.567], [2.325, 1.642, 6.002], [1.199, 8.937, 16.395], [7.65, 1.052, 6.012], [2.921, 1.599, 12.768], [9.894, 7.629, 8.517], [6.181, 9.141, 12.423], [5.708, 5.776, 6.97], [1.197, 8.036, 6.241], [9.955, 6.546, 12.681], [0.794, 8.129, 7.838], [0.125, 5.529, 6.687], [5.65, 7.906, 10.336], [8.999, 10.402, 8.266], [2.305, 1.253, 7.605], [4.379, 10.358, 13.832], [0.942, 1.291, 5.259], [7.701, 0.554, 7.564], [5.988, 5.991, 8.557], [3.509, 1.893, 8.512], [8.962, 1.475, 11.898], [7.937, 7.647, 11.464], [6.107, 4.141, 13.538], [0.524, 9.231, 5.388], [6.866, 8.795, 10.98], [5.88, 10.472, 13.21], [1.542, 6.517, 14.249], [8.339, 3.732, 8.335], [10.527, 7.074, 14.087], [3.242, 3.494, 8.521], [4.696, 9.592, 7.078], [5.389, 7.23, 6.308], [7.774, 2.646, 5.959], [4.857, 0.524, 6.377], [4.173, 8.086, 6.986], [8.69, 5.269, 10.654], [3.883, 7.493, 8.479], [3.593, 0.827, 5.393], [8.485, 3.878, 9.908], [10.488, 8.703, 14.161], [9.175, 6.716, 11.24], [1.544, 5.079, 7.347], [6.196, 0.616, 5.478], [7.393, 3.209, 13.178], [2.633, 3.684, 11.248], [10.147, 7.347, 10.097], [0.556, 6.672, 5.62], [9.903, 3.046, 10.192], [5.055, 4.035, 12.28], [10.387, 0.167, 5.746], [2.803, 8.039, 6.125], [2.924, 4.26, 7.116], [7.398, 2.149, 11.957], [10.269, 0.291, 7.356], [5.704, 2.747, 21.505], [9.148, 0.999, 22.036], [6.789, 4.471, 22.985], [7.054, 7.923, 18.988], [2.514, 6.217, 23.962], [5.891, 6.229, 21.439], [8.44, 8.401, 16.093], [2.59, 6.125, 20.16], [5.832, 6.35, 19.178], [3.644, 3.523, 15.952], [10.337, 2.802, 20.2], [9.132, 8.08, 21.948], [10.199, 0.968, 23.74], [3.643, 1.492, 20.18], [1.632, 4.62, 20.955], [6.787, 0.97, 22.993], [8.985, 2.718, 24.087], [3.843, 7.969, 23.924], [7.677, 6.223, 22.367], [1.049, 0.78, 20.826], [5.083, 5.858, 17.468], [2.514, 9.714, 23.966], [4.791, 7.976, 22.064], [7.677, 2.72, 22.368], [1.852, 2.68, 20.618], [8.983, 6.213, 24.082], [10.234, 4.384, 18.072], [7.043, 4.572, 19.041], [3.263, 1.642, 15.474], [1.379, 7.586, 20.525], [10.201, 4.469, 23.727], [10.139, 0.303, 15.533], [5.762, 3.025, 19.398], [3.839, 0.967, 23.913], [0.762, 2.711, 23.024], [1.736, 10.355, 14.308], [7.677, 9.721, 22.37], [9.098, 4.347, 21.97], [3.448, 6.223, 22.158], [8.982, 9.715, 24.093], [0.761, 6.216, 23.026], [0.761, 9.714, 23.035], [6.786, 7.97, 22.994], [1.474, 4.464, 24.8], [4.81, 4.515, 22.163], [4.677, 0.949, 21.977], [6.773, 9.66, 16.06], [9.013, 4.26, 19.826], [4.116, 0.788, 18.158], [9.844, 6.444, 15.447], [10.199, 7.969, 23.736], [8.979, 8.077, 19.738], [3.841, 4.47, 23.912], [4.256, 7.477, 20.033], [2.823, 9.901, 18.673], [3.226, 9.66, 21.994], [10.187, 1.262, 17.958], [8.112, 9.904, 20.347], [5.81, 6.225, 15.618], [5.692, 9.72, 21.469], [1.474, 0.969, 24.809], [9.658, 0.868, 19.977], [1.649, 4.063, 16.429], [8.531, 6.182, 20.452], [4.455, 4.601, 20.071], [2.513, 2.716, 23.96], [1.473, 7.963, 24.807], [10.42, 9.49, 19.48], [1.838, 9.503, 20.246], [5.849, 1.062, 19.175], [5.237, 10.104, 17.139], [3.307, 2.795, 22.174], [9.284, 4.244, 16.241], [6.121, 1.212, 12.167], [1.277, 4.283, 17.887], [2.723, 5.554, 14.046], [9.058, 2.474, 16.033], [5.834, 8.064, 15.369], [6.446, 9.791, 19.439], [2.479, 4.072, 14.093], [1.921, 3.093, 18.63], [8.862, 7.038, 16.565], [9.712, 0.578, 9.662], [0.923, 1.481, 11.235], [0.686, 9.66, 15.242], [7.739, 5.987, 16.528], [3.737, 5.84, 15.158], [5.362, 3.695, 14.932], [6.868, 0.234, 14.451], [8.107, 0.369, 17.084], [9.981, 1.606, 10.733], [7.879, 2.56, 20.249], [9.532, 7.101, 17.924], [9.351, 1.173, 16.687], [1.916, 5.601, 18.33], [4.51, 2.834, 17.664]]}, "run_times": ["melt and quench of 2 cells with the learned potential PET-MAD, 64 runs (168 atoms): 2,181 to 4,657 s each on 4 vCPUs (AMD EPYC, Intel Xeon).", "r²SCAN relaxation, 128 runs (168 atoms): 106 to 568 s each on 16 vCPUs (AMD EPYC, Intel Xeon).", "HSE06 single point, 4 runs (168 atoms): 390 to 736 s each on 16 vCPUs (AMD EPYC, Intel Xeon)."]}